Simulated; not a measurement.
{"formula": "Pb4O(BO3)(PO4)", "space_group": "P2_1/c", "property": "point defect", "of": {"defect": "interstitial H"}, "method": {"name": "r²SCAN supercell at one k-point, searched from several starting structures in PBEsol, corrected for its size, and set against HSE06's band edges", "program": "VASP 6.6.1, with our DFT code for the band edges and the permittivity, and pydefect 0.10.1 for the correction", "known_error": "Hydrogen's levels were 0.07 eV from measured ones on average in eight semiconductors, though in wide gaps it came out deep where a shallow state is also seen; formation energies were 0.5 eV off for Schottky and Frenkel pairs, nearly all in halides, and a like calculation of neutral oxygen vacancies was 0.8 eV off."}, "notes": ["Charges from +3 to −1 were calculated, in a supercell of 112 atoms whose images lie 12.4 Å apart. There, at one mean-value k-point, away from Γ, VASP relaxed 18 defect structures with PBEsol, and then, with r²SCAN, the best at each charge that the defect held. A relaxation stops, often at its first step in the second functional, once it is predicted to gain under 4 meV more in the first or 8 meV in the second, and that gain is counted. One that runs out of steps may have up to 50 meV left. The size correction (after Kumagai and Oba) uses a static permittivity of 20 to 33 by axis.", "Only its likeliest places were calculated, so a lower one may have been missed. Only the nearest neighbours are listed, so longer bonds may be left out. In such a compound of Pb, HSE06's gap may be too wide as well as too narrow, and the levels' depths err with it. The edges' error also passes into the formation energies of charged states, and of those with a shallow or localised carrier.", "The remaining notes are on the crystal's structure and ground state.", "The gap in r²SCAN is typically 20 to 30% too narrow, by our tests.", "With spin–orbit coupling a gap in r²SCAN is usually too narrow, so it needn't be nearer the real one than the gap without."], "caution": "The crystal's structure or ground state is in some doubt; see the notes after the results.", "structure": {"cell": {"a": 10.202, "b": 7.029, "c": 13.004, "beta": 112.93}, "sites": [["Pb", "4e", 0.0465, 0.1966, 0.4247], ["Pb", "4e", 0.2594, 0.0086, 0.7938], ["Pb", "4e", 0.2724, 0.5085, 0.7688], ["Pb", "4e", 0.3662, 0.7278, 0.0674], ["B", "4e", 0.0398, 0.7396, 0.3585], ["P", "4e", 0.3974, 0.2503, 0.1031], ["O", "4e", 0.0251, 0.126, 0.5983], ["O", "4e", 0.0347, 0.0973, 0.2123], ["O", "4e", 0.1851, 0.7484, 0.8859], ["O", "4e", 0.2098, 0.7202, 0.1639], ["O", "4e", 0.2941, 0.0821, 0.0917], ["O", "4e", 0.3242, 0.1093, 0.5055], ["O", "4e", 0.4323, 0.1417, 0.7141], ["O", "4e", 0.4627, 0.6767, 0.4022]], "relaxed_in": "r²SCAN", "starting_structure": "a measured one from the Crystallography Open Database"}, "values": {"host_band_gap_eV": 3.91, "stable_charges": [1, -1], "transition_levels": [{"charges": "+1/-1", "above_valence_band_eV": 2.55, "below_conduction_band_eV": 1.36}], "formation_energy_with_fermi_level_at_valence_band_top_eV": {"+1": -1.35, "-1": 3.75}, "formation_energy_with_fermi_level_in_mid_gap_eV": 0.61, "growth_for_these_energies": {"favours_the_defect": "most", "chemical_potentials_from_elements_at_0_K_eV": {"H": -0.71}, "in_equilibrium_with": ["H₂ gas at 1000 K and 1 bar"]}}, "ground_state": {"method": "r²SCAN", "program": "our DFT code", "energy_above_hull_meV_per_atom": 0, "magnetic_order": "none"}, "notes_on_the_results": {"notes": ["Aligned by the mean electrostatic potential, HSE06's valence-band top lies 0.50 eV below r²SCAN's, and its conduction-band bottom 0.17 eV above r²SCAN's, whose gap is 3.24 eV with the supercell's settings. These values leave out spin–orbit coupling, which narrows the ground state's gap by 0.23 eV. Unless it is said below, a deep level stays put while those edges move, so its depth changes by that edge's shift.", "The level (+1/−1) takes more than one electron at once (negative U), and there the charge 0 lies 0.46 eV higher with its electron self-trapped (and its self-interaction taken out).", "At a charge of +1, it has 1 O at 1.00 Å. At a charge of −1, it has 2 Pb at 2.06 Å.", "The following capture's numbers are only for information, and aren't settled, since one of its two states is never stable. At a charge of 0 the defect can capture a hole from the valence-band top, which frees 3.01 eV. The atoms then move, by 12.6 amu^½ Å in mass-weighted distance, and give 1.32 eV to phonons, so the emission peaks at 1.69 eV. Of that relaxation, 0.29 eV is the correction for the cell's size, mostly for the ions' polarisation beyond it. The motion and its forces are only those within the cell. By the forces that set off that motion, the phonons' mean energy is 32 meV, and so the Huang–Rhys factor is 41. That makes the band 0.48 eV wide at half its height in the cold, and 0.65 eV at 300 K. The two states' parabolas cross 0.54 eV up, which is the classical barrier to capture without light. Any error in HSE06's gap passes into these energies. This capture is at the level (+1/0), 3.01 eV above the valence-band top and 0.90 eV below the conduction-band bottom. That isn't among the levels above, since the state at a charge of 0 misses being stable by 0.46 eV where it comes nearest. In that state the electron traps itself. 55% of its orbital is on one Pb, with 10% on another Pb nearby. The first Pb's 3 bonds to O, of 2.38 to 2.44 Å, change by between −0.02 and +0.94 Å. The Pb moves 0.74 Å relative to those neighbours.", "With the Fermi level at the valence-band top, the formation energy is 1.66 eV at a charge of 0. By these runs that charge is never stable.", "H₂ is taken as no richer than at 1000 K and 1 bar, and all else is at 0 K. Steam and hydrogen's other gaseous compounds are counted only as solids at 0 K, so in a crystal that hydrogen reduces easily the true formation energy is higher. With the Fermi level less than 1.35 eV above the valence-band top, or less than 0.17 eV below the conduction-band bottom, its energy is below zero, so it would form until it had pushed the Fermi level back.", "The remaining notes are on the crystal's structure and ground state.", "The ground state's band edges weren't searched for again with spin–orbit coupling, so its gap with that may be too wide."]}, "run_times": {"this_property": ["Our DFT code, r²SCAN single point (56 atoms, 12 k-points): 13 s on 16 vCPUs (Intel Xeon).", "Our DFT code, HSE06 single point with band energies (56 atoms, 9 k-points, bands at 1 k-point): 5.0 min on 32 vCPUs (Intel Xeon).", "Our DFT code, r²SCAN single point with band energies (56 atoms, 24 k-points, bands at 4 k-points): 12 s on 16 vCPUs (AMD EPYC).", "Our DFT code, r²SCAN DFPT Γ-point phonons, permittivity and Born charges with their ground state (56 atoms, 12 k-points, further k-points of its own for the field's response): 3.5 min on 16 vCPUs (AMD EPYC).", "pydefect, finite-size charge corrections, 25 runs: 2 to 4 s each on 4 vCPUs, summing to 58 s.", "Its runs, timed or not, include those on the perfect crystal, and any on an element, but not those behind its hull of competing phases."]}}